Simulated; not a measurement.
{"formula": "Ca2Pd", "space_group": "Pnma", "property": "Bader charges", "method": {"name": "r²SCAN, with Bader's analysis of the density", "program": "our DFT code", "known_error": "In our tests on over 100 crystals, our DFT code's and VASP's mean charges of an element differed by 0.01 e in the median, and by about 0.3 e at most, in perchlorates, where our DFT code's match a calculation with all the electrons."}, "notes": ["Sites are numbered by element in the order of the structure's list, and are given only where an element's atoms differ by 0.05 e or more.", "A Bader charge is not an oxidation state: in a salt it's usually smaller, and in an alloy it also counts how the atoms share the space.", "Our own script averages the atoms' charges, and gives any maximum of the density on a bond between two like atoms of a non-metal or metalloid to those atoms.", "Electrons between the atoms, as in an electride, count as an atom's unless the density has a maximum there."], "caution": "The crystal's structure or ground state is in some doubt; see the notes after the results.", "structure": {"cell": {"a": 7.784, "b": 4.526, "c": 9.234}, "sites": [["Ca", "4c", 0.0212, 0.25, 0.1677], ["Ca", "4c", 0.1484, 0.25, 0.5683], ["Pd", "4c", 0.2587, 0.25, 0.8791]], "relaxed_in": "r²SCAN", "starting_structure": "a calculated one from the Alexandria database"}, "values": {"mean_charges_e": {"Ca": 1.24, "Pd": -2.47}, "charges_of_unlike_sites_e": {"Ca1": 1.27, "Ca2": 1.21}, "mean_basin_volumes_Å3": {"Ca": 16.8, "Pd": 47.7}}, "ground_state": {"method": "r²SCAN", "program": "our DFT code", "energy_above_hull_meV_per_atom": 28, "magnetic_order": "none"}, "notes_on_the_results": {"notes": ["The remaining notes are on the crystal's structure and ground state.", "Learned potentials relaxed some other structures of this formula and put them higher, and DFT didn't calculate them, so one may still be lower."]}, "run_times": {"this_property": ["Our DFT code, r²SCAN single point with Bader charges (12 atoms, 280 k-points): 19 s on 16 vCPUs (AMD EPYC)."]}}